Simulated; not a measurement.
{"formula": "CaZrSi2O7", "space_group": "C2", "property": "point defect", "of": {"defect": "Al on Si's site"}, "method": {"name": "HSE06 supercell at one k-point, with the atoms held where r²SCAN left them after a search in PBEsol, and corrected for its size", "program": "VASP 6.6.1, with our DFT code for the band gap and the permittivities, and pydefect 0.10.1 for the correction", "known_error": "Only two deep acceptors' levels were checked, which were 0.06 and 0.13 eV deeper than measured."}, "notes": ["Charges from +1 to −1 were calculated, in a supercell of 88 atoms whose images lie 10.5 Å apart. There, at one mean-value k-point, away from Γ, VASP relaxed nine defect structures with PBEsol, and then, with r²SCAN, the best at each charge that the defect held. A relaxation stops, often at its first step in the second functional, once it is predicted to gain under 4 meV more in the first or 8 meV in the second, and that gain is counted. One that runs out of steps may have up to 50 meV left. The size correction (after Kumagai and Oba) uses a static permittivity of 8.8 to 15.3 by axis.", "Only the nearest neighbours are listed, so longer bonds may be left out.", "The remaining notes are on the crystal's structure and ground state.", "The gap in r²SCAN is typically 20 to 30% too narrow, by our tests."], "caution": "Some of these results are doubtful; see the notes after them.", "structure": {"cell": {"a": 6.855, "b": 8.675, "c": 4.69, "beta": 101.52}, "sites": [["Ca", "2a", 0, 0, 0], ["Zr", "2a", 0, 0.6084, 0], ["Si", "4c", 0.2132, 0.2858, 0.4186], ["O", "2b", 0, 0.2338, 0.5], ["O", "4c", 0.1247, 0.7929, 0.2802], ["O", "4c", 0.1909, 0.4469, 0.2366], ["O", "4c", 0.235, 0.6464, 0.7872]], "relaxed_in": "r²SCAN", "starting_structure": "a measured one from the Crystallography Open Database"}, "values": {"host_band_gap_eV": 6.59, "stable_charges": [0, -1], "transition_levels": [{"charges": "0/-1", "above_valence_band_eV": 1.11, "below_conduction_band_eV": 5.48}]}, "ground_state": {"method": "r²SCAN", "program": "our DFT code", "energy_above_hull_meV_per_atom": 9, "magnetic_order": "none"}, "notes_on_the_results": {"notes": ["VASP then ran HSE06 on three of the defect's structures and on the perfect cell, with the atoms held. Those are the states that were stable in r²SCAN or might become so, and the hybrid hasn't tested any other charge. The valence-band top is the perfect cell's highest level, moved by r²SCAN's step from its k-point to the true top, and the gap of 6.6 eV is HSE06's by our DFT code.", "As the Fermi level rises through the gap, the defect's charge goes from 0 to −1. (0/−1) lies 1.11 eV above the valence-band top and 5.48 eV below the conduction-band bottom. No positive state was found to be stable in the gap (though the crossing (+1/0) lies only 0.11 eV inside the valence band).", "Counting from the valence-band top, the study from r²SCAN's energies, in the same gap, has (0/−1) at 1.24 eV.", "At a charge of −1, it has 4 O at 1.74 Å, where Si had 4 O at 1.61 to 1.65 Å. At a charge of 0, with one unpaired electron and 74% of the atoms' spin on one O, it has 4 O at 1.72 to 1.79 Å, where Si had 4 O at 1.61 to 1.65 Å.", "HSE06 often makes so wide a gap too narrow, by a few tenths of an eV or, in the widest, by over 2 eV, so levels may lie further from one edge or both than is given, and one just inside the true gap may be missed."]}, "run_times": {"this_property": ["Our DFT code, r²SCAN single point (11 atoms, 75 k-points): 9 s on 4 vCPUs (AMD EPYC).", "Our DFT code, HSE06 single point with band energies (11 atoms, 36 k-points, bands at 3 k-points): 34 s on 16 vCPUs (AMD EPYC).", "Our DFT code, r²SCAN single point with band energies (11 atoms, 144 k-points, bands at 4 k-points): 11 s on 4 vCPUs (AMD EPYC).", "Our DFT code, r²SCAN DFPT Γ-point phonons, permittivity and Born charges with their ground state (11 atoms, 75 k-points, further k-points of its own for the field's response): 24 s on 16 vCPUs (AMD EPYC).", "pydefect, finite-size charge corrections, 10 runs: 2 s each on 4 vCPUs (AMD EPYC), summing to 20 s.", "Its runs, timed or not, include those on the perfect crystal, and the semilocal search for the defect's structures."]}}